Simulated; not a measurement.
{"series": "Guests making the same hops into vacancies of amorphous Ta₅₀N₃₂O₁₈, in which only the guest changes", "guest": "La", "host": "amorphous Ta₅₀N₃₂O₁₈", "what": "One La atom on a site of Ta, hopping into a vacancy of that site's element beside it. A real glass needn't diffuse by vacancies, which can close up, above all when it's warm.", "method": "Plane-wave PAW DFT in our DFT code, in neutral cells at the host's own lattice, with a Gaussian smearing of 0.1 eV and no vibrational terms. r²SCAN relaxed the atoms to about 0.025 eV/Å, and ran climbing-image elastic bands to 0.06, at the one k-point (¼, ¼, ¼) and without the program's default test that a top has only one unstable direction. Its energies are single points with a search for lower electronic states, on a shifted 2×2×2 mesh, with a smooth cutoff centred on 540 eV, and are extrapolated to no smearing. PBEsol and RPBE have the same structures, scaled to the host's volume in that functional, with no relaxation or search of their own, so a very low barrier can come out negative. They start from r²SCAN's state, or for a foreign guest from V to Ni afresh, with a moment on it.", "search": "The learned potential PET-MAD-S 1.6 tried 24 random vacancies, each with up to three of its nearest like atoms. 22 stayed open at both ends of a hop with a barrier, and each took its easiest such hop. r²SCAN ran 12 of them for the host's own atom, and these are among those that it confirmed. So they aren't a fair sample of all its sites, and probably favour that atom over a guest. A guest starts from that atom's band. The potential also relaxed three bowed paths for it, and r²SCAN ran the lowest that went another way, if that was about as low. Other neighbours' hops, and the vacancy's way back round the guest, weren't tried.", "definitions": "The substitution energy is that of exchanging a host atom for the guest, with both elements as reservoirs. It and the binding count from any lower state to which the host relaxed once its atom was put back (host_settled_by_eV). A vacancy's formation energy is against its own element too. The binding is positive where the guest makes the vacancy cheaper to form. The barrier is the path's top over its start. The activation over the host's own atom is the guest's barrier, less that atom's on the same hop and less the binding. An element's reference is its crystal, relaxed in each functional: double hexagonal close-packed La; body-centred cubic Ta. A rate is (kT/h) exp(−barrier/kT), with that prefactor assumed, for a guest that is already at the start. It ignores the hop back, and so is no rate of diffusion. Neighbours lie within 0.45 Å of the sum of the two covalent radii. Charges and volumes are Bader's, and are null where the program warned of unstable basins at or beside the guest, and for Be, whose charges proved erratic. Moments are Hirshfeld's, and in a host that is otherwise no magnet a small one on the cell alone may be an artefact. atoms_near lists those within 3.6 Å of the guest, by their x, y and z from it in Å. band is at the one k-point, and gives each image's distance of the guest from its start in Å, and its energy in eV. Of the other bands, an unfinished one was usually stopped as too high, so its top is no saddle, and one to no well ends under 0.05 eV below its top. band's_warnings are the program's own codes. estimated_change_at_a_relaxed_volume_eV comes from the pressures and the bulk modulus, and isn't included in any value.", "lab_check": "This sort of host hasn't been checked. In metallic glasses, changes between guests in the main method's mean activation over the host's own atom missed those in measured activation energies of diffusion by 105% of their size.", "known_errors": "Sites differ, and one guest's barriers in one host scatter by a median 60% of their mean. A missed path leaves a barrier too high. Twice as many bowed paths from another seed moved 48 barriers by a mean of 0.000 eV (0.0% of their mean size). Going from the one k-point to the mesh moved 1309 barriers of voids and vacancies by a mean of 0.05 eV (5% of their mean size), and a 3×3×3 mesh then moved 16 voids' barriers by a mean of 0.02 eV (1% of their mean size). VASP's r²SCAN, on the same structures, differed from 23 barriers by a mean of 0.005 eV (0.5% of their mean size). The test of a top's order left 13 voids' barriers unchanged, 12 of them in metallic glasses. Three more, in trial cells of nitrides, gave no comparison, as the repeat found a lower start. No larger cell was tried.", "the_host": {"cells": "3 periodic cells with no surface, chosen from four or five for a low energy and no strong Bragg peak, though so small a cell can be partly ordered or demixed. Learned potentials quenched them from the melt (NEP89, under 1 GPa, at about 100 and 600 K/ps; PET-MAD-S 1.6 at about 300 K/ps), with springs to keep hot anions from pairing. The learned PET-MAD-S 1.6 annealed each briefly and kept whichever of 410 or more local disturbances, swaps of unlike atoms among them, lowered it, and r²SCAN relaxed it to about zero stress. Such a glass can still settle further, and a deposited film can be more porous, less pure or crystalline.", "atoms_in_a_cell": {"N": 36, "O": 20, "Ta": 56}, "in_r²SCAN_without_spin": {"density_g_cm3": 13.16, "one_cell's_rough_bulk_modulus_GPa": 230, "states_at_the_Fermi_level_per_eV_and_atom": 0.28, "mean_Bader_charges_e": {"N": -1.71, "O": -1.29, "Ta": 1.56}}}, "over_the_hops": {"on_Ta_sites": {"substitution_energy_eV": {"count": 4, "mean": {"r²SCAN": 1.2, "PBEsol": 1.12, "RPBE": 1.17}, "r²SCAN's_range": [0.97, 1.59], "r²SCAN's_standard_error": 0.15, "methods'_agreement_beyond_0.05_eV": {"on_each_member's_sign": {"agree": 4, "disagree": 0}, "on_each_pair's_order": {"agree": 5, "disagree": 0, "too_close_to_tell": 1}}}, "binding_to_the_vacancy_eV": {"count": 2, "mean": {"r²SCAN": 1.29, "PBEsol": 1.25, "RPBE": 1.26}, "r²SCAN's_range": [1.27, 1.31], "r²SCAN's_standard_error": 0.02, "methods'_agreement_beyond_0.05_eV": {"on_each_member's_sign": {"agree": 2, "disagree": 0}, "on_each_pair's_order": {"agree": 0, "disagree": 1}}}, "barrier_eV": {"count": 2, "mean": {"r²SCAN": 0.77, "PBEsol": 1.0, "RPBE": 0.65}, "r²SCAN's_range": [0.76, 0.77], "r²SCAN's_standard_error": 0.01, "methods'_agreement_beyond_0.05_eV": {"on_each_member's_sign": {"agree": 2, "disagree": 0}, "on_each_pair's_order": {"agree": 0, "disagree": 0, "too_close_to_tell": 1}}}, "activation_over_the_host's_own_atom_eV": {"count": 2, "mean": {"r²SCAN": -2.43, "PBEsol": -2.22, "RPBE": -2.4}, "r²SCAN's_range": [-2.63, -2.24], "r²SCAN's_standard_error": 0.2, "methods'_agreement_beyond_0.05_eV": {"on_each_member's_sign": {"agree": 2, "disagree": 0}, "on_each_pair's_order": {"agree": 1, "disagree": 0}}}}}, "hops": [{"hop": 1, "cell": 1, "between_sites_of": "Ta", "barrier_eV": {"r²SCAN": 0.77, "PBEsol": 0.74, "RPBE": 0.51}, "end_over_start_eV": {"r²SCAN": -0.83, "PBEsol": -0.82, "RPBE": -0.6}, "substitution_energy_eV": {"r²SCAN": 0.97, "PBEsol": 0.99, "RPBE": 0.99}, "binding_to_the_vacancy_eV": {"r²SCAN": 1.31, "PBEsol": 1.09, "RPBE": 1.47}, "activation_over_the_host's_own_atom_eV": {"r²SCAN": -2.63, "PBEsol": -2.49, "RPBE": -2.76}, "barrier_of_the_host's_own_atom_eV": {"r²SCAN": 2.1, "PBEsol": 2.14, "RPBE": 1.8}, "vacancy's_formation_energy_with_no_guest_eV": {"r²SCAN": 0.29, "PBEsol": 0.33, "RPBE": -0.15}, "log10_of_the_hop's_rate_per_s": {"100 °C": {"r²SCAN": 2.4, "PBEsol": 3.0, "RPBE": 6.0, "spread": 3.6}, "400 °C": {"r²SCAN": 7.3, "PBEsol": 7.6, "RPBE": 9.3, "spread": 2.0}}, "in_r²SCAN": {"with_no_vacancy": {"distance_from_the_site_Å": 0.2, "neighbours": {"N": {"count": 5, "shortest_Å": 2.23, "mean_Å": 2.4}, "O": {"count": 2, "shortest_Å": 2.89, "mean_Å": 3.02}, "Ta": {"count": 13, "shortest_Å": 3.05, "mean_Å": 3.34}}, "charge_e": 1.52, "volume_Å³": 16.5, "moment_μB": 0.0, "cell's_moment_μB": 0.5}, "at_the_start": {"neighbours": {"N": {"count": 5, "shortest_Å": 2.27, "mean_Å": 2.44}, "O": {"count": 3, "shortest_Å": 2.76, "mean_Å": 2.81}, "Ta": {"count": 13, "shortest_Å": 2.94, "mean_Å": 3.52}}, "charge_e": 1.73, "volume_Å³": 16.8, "moment_μB": 0.0, "atoms_near": "N -1.57 1.49 -0.69; N 1.39 -1.50 -1.13; N 0.16 -1.20 2.11; N -0.64 1.36 2.06; N -1.43 -2.14 -0.24; O 1.28 2.43 0.25; O 0.76 1.63 -2.13; O 2.81 0.11 0.70; Ta 1.60 0.34 2.44; Ta 0.73 -0.24 -2.93; Ta -0.84 2.94 0.61; Ta -1.94 -1.37 -2.28; Ta 2.60 -2.07 0.51; Ta 0.14 -3.16 -1.34; Ta -1.18 2.11 -2.54; Ta -1.23 -0.18 3.37"}, "at_the_top": {"neighbours": {"N": {"count": 4, "shortest_Å": 2.32, "mean_Å": 2.72}, "O": {"count": 4, "shortest_Å": 2.27, "mean_Å": 2.46}, "Ta": {"count": 11, "shortest_Å": 2.88, "mean_Å": 3.56}}, "charge_e": 1.86, "volume_Å³": 17.1, "moment_μB": 0.0, "atoms_near": "O 0.27 2.15 0.70; N 0.27 -2.21 -0.64; O -0.60 1.05 -2.02; O 1.93 0.10 1.36; N -2.47 0.63 -0.09; O 1.62 -0.71 -2.25; Ta -0.62 -1.05 -2.62; N -0.59 -1.86 2.14; Ta 0.52 -0.15 2.95; N -1.58 0.69 2.60; Ta -1.87 2.26 1.18; O 2.20 2.12 -1.24; Ta 1.17 -2.84 1.19; Ta -2.33 1.89 -1.66; Ta 0.59 3.32 -1.02"}, "moving_most_across_the_top": "the guest", "at_the_end": {"neighbours": {"N": {"count": 2, "shortest_Å": 2.7, "mean_Å": 2.8}, "O": {"count": 7, "shortest_Å": 2.17, "mean_Å": 2.41}, "Ta": {"count": 12, "shortest_Å": 3.14, "mean_Å": 3.63}}, "charge_e": 2.07, "volume_Å³": 15.8, "moment_μB": 0.0}, "jump_Å": 3.2, "neighbours_left_behind": 12, "other_atoms_that_moved_over_1_Å": ["O 1.0"], "band": [[0.0, 0.0], [0.1, 0.26], [0.1, 0.24], [0.0, 0.03], [0.4, 0.38], [1.3, 0.67], [2.3, -0.16], [2.9, -0.63], [3.1, -1.04], [3.2, -1.09], [3.2, -1.1]], "band's_warnings": ["neb_end_point"], "moved_with_spin": false, "rise_in_the_cell's_pressure_from_start_to_top_GPa": 1.12, "estimated_change_at_a_relaxed_volume_eV": {"barrier": -0.09}}}, {"hop": 2, "cell": 1, "between_sites_of": "Ta", "doubts": ["Some of these results are doubtful; see the notes after them."], "barrier_eV": {"r²SCAN": 0.76, "PBEsol": 1.27, "RPBE": 0.78}, "end_over_start_eV": {"r²SCAN": -0.29, "PBEsol": -0.03, "RPBE": -0.27}, "substitution_energy_eV": {"r²SCAN": 1.27, "PBEsol": 1.08, "RPBE": 1.13}, "binding_to_the_vacancy_eV": {"r²SCAN": 1.27, "PBEsol": 1.41, "RPBE": 1.06}, "activation_over_the_host's_own_atom_eV": {"r²SCAN": -2.24, "PBEsol": -1.95, "RPBE": -2.04}, "barrier_of_the_host's_own_atom_eV": {"r²SCAN": 1.73, "PBEsol": 1.81, "RPBE": 1.76}, "vacancy's_formation_energy_with_no_guest_eV": {"r²SCAN": 1.15, "PBEsol": 1.38, "RPBE": 0.66}, "log10_of_the_hop's_rate_per_s": {"100 °C": {"r²SCAN": 2.6, "PBEsol": -4.3, "RPBE": 2.3, "spread": 6.9}, "400 °C": {"r²SCAN": 7.5, "PBEsol": 3.6, "RPBE": 7.3, "spread": 3.9}}, "in_r²SCAN": {"with_no_vacancy": {"distance_from_the_site_Å": 0.5, "neighbours": {"N": {"count": 5, "shortest_Å": 2.37, "mean_Å": 2.49}, "O": {"count": 1, "shortest_Å": 2.81, "mean_Å": 2.81}, "Ta": {"count": 12, "shortest_Å": 2.84, "mean_Å": 3.22}}, "charge_e": 1.36, "volume_Å³": 16.6, "moment_μB": 0.0}, "at_the_start": {"neighbours": {"N": {"count": 5, "shortest_Å": 2.38, "mean_Å": 2.6}, "O": {"count": 1, "shortest_Å": 2.52, "mean_Å": 2.52}, "Ta": {"count": 12, "shortest_Å": 2.89, "mean_Å": 3.35}}, "charge_e": 1.47, "volume_Å³": 18.4, "moment_μB": 0.0, "atoms_near": "N 1.47 1.82 -0.46; N -2.27 0.76 0.41; O 1.14 -2.22 -0.39; N -1.42 -1.89 1.10; N 1.30 -0.74 2.19; Ta 2.26 1.03 1.49; N -0.48 -1.82 -2.27; Ta -2.85 -1.14 -0.35; Ta -0.77 -3.07 -0.62; Ta 2.88 0.62 -1.48; Ta 0.22 2.59 -2.06; Ta -2.31 -0.35 2.36; Ta 1.59 -1.61 -2.44; Ta 2.55 -1.93 1.01; Ta -0.84 -0.05 -3.34; Ta -2.63 1.68 -1.57; Ta 0.10 -2.67 2.38"}, "at_the_top": {"neighbours": {"N": {"count": 4, "shortest_Å": 2.28, "mean_Å": 2.59}, "Ta": {"count": 16, "shortest_Å": 2.8, "mean_Å": 3.65}}, "charge_e": 1.54, "volume_Å³": 20.1, "moment_μB": 0.0, "atoms_near": "N -2.27 -0.15 -0.11; N 1.66 1.07 -1.29; N 1.36 -1.70 1.62; Ta 2.50 0.00 1.26; N -1.27 -2.68 0.53; Ta 0.28 1.74 -2.66; Ta -2.27 -1.33 1.90; N -1.25 2.62 -1.57; Ta 0.56 -0.52 3.32; Ta -2.64 0.83 -2.10; N 0.73 3.35 0.64; Ta -2.73 -2.01 -0.90; Ta 1.11 2.36 2.38; Ta 3.02 -0.26 -1.90; O 1.26 -3.23 -0.93"}, "moving_most_across_the_top": "the guest", "at_the_end": {"neighbours": {"N": {"count": 5, "shortest_Å": 2.35, "mean_Å": 2.47}, "Ta": {"count": 13, "shortest_Å": 3.0, "mean_Å": 3.41}}, "charge_e": 1.54, "volume_Å³": 18.0, "moment_μB": 0.0}, "jump_Å": 2.34, "neighbours_left_behind": 10, "other_atoms_that_moved_over_1_Å": [], "band": [[0.0, 0.0], [0.0, 0.1], [0.1, 0.07], [0.2, 0.16], [0.3, 0.27], [0.6, 0.53], [1.1, 0.71], [1.5, 0.55], [2.0, 0.01], [2.3, -0.3], [2.3, -0.4]], "moved_with_spin": false, "rise_in_the_cell's_pressure_from_start_to_top_GPa": 1.4, "estimated_change_at_a_relaxed_volume_eV": {"barrier": -0.08}}, "notes_on_the_results": {"doubts": ["At the start, a host atom lies over 1 Å from its place in the hop of the host's own atom.", "At the end, a host atom lies over 1 Å from its place in the hop of the host's own atom."]}}, {"hop": 3, "cell": 2, "between_sites_of": "Ta", "no_barrier": "From both sites the guest relaxed to within 1 Å of one place, so it makes no hop between them.", "left_the_site": "With no vacancy beside it, the guest slid 1.7 Å off the site.", "no_binding": "The guest's places with and without the vacancy are 2.4 Å apart, so the difference between two sites would count as binding.", "doubts": ["At the start, the guest lies over 1 Å from its place in the hop of the host's own atom."], "substitution_energy_eV": {"r²SCAN": 0.97, "PBEsol": 0.87, "RPBE": 0.82}, "barrier_of_the_host's_own_atom_eV": {"r²SCAN": 0.73, "PBEsol": 0.62, "RPBE": 0.75}, "vacancy's_formation_energy_with_no_guest_eV": {"r²SCAN": 0.76, "PBEsol": 0.92, "RPBE": 0.44}, "in_r²SCAN": {"with_no_vacancy": {"distance_from_the_site_Å": 1.7, "neighbours": {"N": {"count": 3, "shortest_Å": 2.31, "mean_Å": 2.4}, "O": {"count": 4, "shortest_Å": 2.21, "mean_Å": 2.56}, "Ta": {"count": 12, "shortest_Å": 2.98, "mean_Å": 3.4}}, "charge_e": 1.67, "volume_Å³": 16.7, "moment_μB": 0.1, "cell's_moment_μB": 0.5}, "at_the_start": {"neighbours": {"N": {"count": 6, "shortest_Å": 2.3, "mean_Å": 2.66}, "O": {"count": 1, "shortest_Å": 2.41, "mean_Å": 2.41}, "Ta": {"count": 12, "shortest_Å": 3.11, "mean_Å": 3.44}}, "charge_e": 1.72, "volume_Å³": 18.0, "moment_μB": 0.0, "atoms_near": "N 1.31 -0.57 1.80; O -2.10 1.18 -0.04; N -0.85 -1.99 -1.09; N -1.43 -0.35 2.17; N 0.23 2.16 1.52; N -0.35 2.42 -1.32; Ta -1.05 -0.95 -2.77; N 2.87 -1.33 -0.34; Ta 1.46 2.88 -0.21; Ta 0.96 1.35 -2.85; Ta 2.16 1.23 2.19; Ta 0.01 -1.20 3.14; Ta 3.30 0.62 -0.63; Ta -3.02 0.55 1.59; Ta -2.32 -2.60 0.01; Ta -2.34 1.67 -2.01; Ta -1.45 3.20 0.45"}}}, {"hop": 4, "cell": 3, "between_sites_of": "Ta", "no_barrier": "From both sites the guest relaxed to within 1 Å of one place, so it makes no hop between them.", "no_binding": "The guest's places with and without the vacancy are 1.6 Å apart, so the difference between two sites might count as binding.", "doubts": ["Some of these results are doubtful; see the notes after them."], "substitution_energy_eV": {"r²SCAN": 1.59, "PBEsol": 1.54, "RPBE": 1.71}, "barrier_of_the_host's_own_atom_eV": {"r²SCAN": 1.41, "PBEsol": 1.34, "RPBE": 1.49}, "vacancy's_formation_energy_with_no_guest_eV": {"r²SCAN": -0.07, "PBEsol": 0.82, "RPBE": -0.15}, "in_r²SCAN": {"with_no_vacancy": {"distance_from_the_site_Å": 0.4, "neighbours": {"N": {"count": 5, "shortest_Å": 2.41, "mean_Å": 2.65}, "O": {"count": 2, "shortest_Å": 2.42, "mean_Å": 2.69}, "Ta": {"count": 12, "shortest_Å": 2.75, "mean_Å": 3.22}}, "charge_e": 1.19, "volume_Å³": 17.0, "moment_μB": 0.0, "cell's_moment_μB": 0.7}, "at_the_start": {"neighbours": {"N": {"count": 4, "shortest_Å": 2.31, "mean_Å": 2.61}, "O": {"count": 2, "shortest_Å": 2.44, "mean_Å": 2.71}, "Ta": {"count": 14, "shortest_Å": 3.07, "mean_Å": 3.56}}, "charge_e": 1.65, "volume_Å³": 18.9, "moment_μB": 0.0, "atoms_near": "N 1.11 1.97 0.49; O 0.94 -2.09 0.84; N -1.12 -0.62 -2.10; N -2.61 0.62 0.54; N 2.90 -0.09 -0.51; O -1.71 -0.99 2.22; Ta -1.62 -2.36 -1.13; Ta 0.25 -1.42 2.88; Ta 0.59 2.94 -1.32; Ta 0.52 2.11 2.51; Ta 2.82 -1.43 1.08; N 1.55 -0.46 -3.02; Ta -3.13 0.28 -1.43; Ta -0.11 0.84 -3.39; N -1.21 2.31 -2.44; Ta -2.30 1.04 2.53; Ta 3.11 1.60 0.75"}}, "notes_on_the_results": {"doubts": ["At the start, a host atom lies over 1 Å from its place in the hop of the host's own atom."]}}], "run_times": ["r²SCAN relaxations and elastic bands in our DFT code, for a hop into a vacancy, 4 runs (111 atoms): 40 to 63 s each on one H200.", "searches for lower electronic states, and single points in r²SCAN, PBEsol and RPBE, in our DFT code, 6 runs (111 to 112 atoms): 53 to 161 s each on one H200.", "a search for paths on the learned potential PET-MAD-S 1.6, 4 runs (111 atoms): 84 to 1,059 s each on 4 vCPUs (AMD EPYC).", "r²SCAN relaxations and elastic bands in our DFT code, for a hop into a vacancy, 4 runs (111 atoms): 20 to 75 s each on one H100.", "searches for lower electronic states, and single points in r²SCAN, PBEsol and RPBE, in our DFT code, 9 runs (111 to 112 atoms): 51 to 145 s each on one H100.", "r²SCAN relaxations in our DFT code, of a guest on the host's site, 4 runs (112 atoms): 432 to 936 s each on 8 vCPUs (AMD EPYC, Intel Xeon).", "r²SCAN relaxation of an element's crystal in our DFT code, 2 runs (1 to 4 atoms): 19 to 1,844 s each on 8 vCPUs (AMD EPYC, Intel Xeon).", "PBEsol relaxation of an element's crystal in our DFT code, 2 runs (1 to 4 atoms): 14 to 77 s each on 8 vCPUs (AMD EPYC, Intel Xeon).", "RPBE relaxation of an element's crystal in our DFT code, 2 runs (1 to 4 atoms): 14 to 45 s each on 8 vCPUs (AMD EPYC)."]}